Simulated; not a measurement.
{"formula": "GaAl2As3", "space_group": "Cc", "property": "self-trapping of a carrier as a small polaron", "of": {"carrier": "hole"}, "method": {"name": "r²SCAN supercell at one k-point, searched from several distortions in PBEsol, with the carrier's self-interaction avoided by taking its energy from an orbital of the distorted, neutral cell and its forces from a run with a twentieth of it", "program": "VASP 6.6.1, with our DFT code for the permittivities", "known_error": "In 34 cases in oxides and halides, of which only three were free holes, it agreed with measurement on whether a carrier traps itself."}, "notes": ["A starting distortion around a single atom was calculated for As, and for no other element.", "Only a few of the crystal's bonds and sites were distorted, so a trap elsewhere isn't ruled out.", "The remaining notes are on the crystal's structure and ground state.", "The gap in r²SCAN is typically 20 to 30% too narrow, by our tests."], "structure": {"cell": {"a": 6.948, "b": 12.043, "c": 6.948, "beta": 109.41}, "sites": [["Ga", "4a", 0, 0.0831, 0], ["Al", "4a", 0.0001, 0.2499, 0.4999], ["Al", "4a", 0.4993, 0.0834, 0.4999], ["As", "4a", 0.3745, 0.4166, 0.1248], ["As", "4a", 0.3749, 0.2501, 0.6251], ["As", "4a", 0.3752, 0.0834, 0.125]], "relaxed_in": "r²SCAN", "starting_structure": "a calculated one from the Alexandria database"}, "values": {"trapping_energy_eV": 0.0}, "ground_state": {"method": "r²SCAN", "program": "our DFT code", "energy_above_hull_meV_per_atom": 3, "magnetic_order": "none"}, "notes_on_the_results": {"notes": ["The supercell has 48 atoms, and its images lie 10.6 Å apart. In that cell, at one mean-value k-point, away from Γ, VASP relaxed three starting distortions with PBEsol, in which none bound the hole, and then the likeliest of them with r²SCAN. In r²SCAN, at that k-point, the undistorted cell's highest filled orbital is 83% on As, 10% on Ga and 6% on Al, counting only what lies within spheres about the atoms.", "No self-trapped hole was found. From the likeliest starting structure it spread too far to count as localised in both functionals, even when the forces that it exerts on the atoms were artificially increased. So the trapping energy is given as 0. A large polaron, wider than the cell, isn't ruled out."]}, "run_times": {"this_property": ["Our DFT code, r²SCAN single point (12 atoms, 36 k-points): 12 s on 4 vCPUs (AMD EPYC).", "Our DFT code, r²SCAN DFPT Γ-point phonons, permittivity and Born charges with their ground state (12 atoms, 4×4×4 k-mesh, 6×6×6 k-mesh for the density and further k-points of its own for the field's response): 83 s on 16 vCPUs (AMD EPYC)."]}}